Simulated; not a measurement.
{"formula": "LuMn2O5", "space_group": "Pbam", "property": "infrared spectrum", "method": {"name": "r²SCAN+U (U = 1.7 eV on Mn), from the harmonic vibrations at Γ and the Born charges, with those charges from Berry phases, and with the electronic permittivity in HSE06", "program": "dft", "known_error": "In our tests of r²SCAN on 200 measured infrared and Raman lines of 41 crystals, half of the frequencies were within 1.6% and nine in ten within 7%, soft ones worst, but no intensity was compared with a measurement; none of those tests was on a magnet."}, "notes": ["In our tests HSE06's electronic permittivity was 5% below the measured one in MnO, and 7 to 25% below PBEsol+U's in four oxides.", "By symmetry, the optical modes are 13Ag + 13B1g + 11B2g + 11B3g, seen in Raman spectra alone; 8B1u + 14B2u + 14B3u, seen in infrared spectra alone; and 9Au, seen in neither.", "Only a few kinds of bond are examined in naming a mode's motion, so it may also stretch others.", "The magnetic order has less symmetry than the atoms, and the modes are averaged over its domains, so any splitting that it causes is left out.", "The lines are at their harmonic, transverse frequencies. Stability away from Γ wasn't calculated. Intensities are areas, averaged over directions and for a mole of the formula as it's written. A relative one has the largest as 100, and is null where symmetry forbids the line. Brackets give the direction of the field that is absorbed. Only the main shares of the kinetic energy are given.", "The remaining notes are on the crystal's structure and ground state.", "In our tests on oxides, the gap in r²SCAN with a U missed measured ones by 0.5 eV on average, and was about as often too wide as too narrow.", "r²SCAN+U can choose the wrong magnetic order, or give one to a crystal that really has none."], "structure": {"cell": {"a": 7.155, "b": 8.408, "c": 5.67}, "sites": [["Lu", "4g", 0.1357, 0.3299, 0], ["Mn", "4e", 0, 0, 0.2535], ["Mn", "4h", 0.0863, 0.652, 0.5], ["O", "4f", 0, 0.5, 0.2682], ["O", "4g", 0.1643, 0.0588, 0], ["O", "4h", 0.1501, 0.071, 0.5], ["O", "8i", 0.1102, 0.7942, 0.2397]], "relaxed_in": "r²SCAN+U (U = 1.7 eV on Mn)", "starting_structure": "a measured one from the Crystallography Open Database"}, "values": {"infrared_active_lines": 36, "strongest_line_cm-1": 463, "its_intensity_km_per_mol": 1953, "total_intensity_km_per_mol": 6773, "highest_polar_longitudinal_frequency_cm-1": 741, "lines": [{"frequency_cm-1": 88, "symmetry": "B2u (∥ b)", "relative_intensity": 0, "raman_active": false, "kinetic_energy": "Lu 59%, O 21%, Mn 20%"}, {"frequency_cm-1": 101, "symmetry": "Ag", "relative_intensity": null, "raman_active": true, "kinetic_energy": "Lu 96%"}, {"frequency_cm-1": 105, "symmetry": "B2g", "relative_intensity": null, "raman_active": true, "kinetic_energy": "Lu 92%"}, {"frequency_cm-1": 107, "symmetry": "B3u (∥ a)", "relative_intensity": 0, "raman_active": false, "kinetic_energy": "Lu 69%, Mn 20%"}, {"frequency_cm-1": 110, "symmetry": "B3g", "relative_intensity": null, "raman_active": true, "kinetic_energy": "Lu 96%"}, {"frequency_cm-1": 113, "symmetry": "Au", "relative_intensity": null, "raman_active": false, "kinetic_energy": "Lu 92%"}, {"frequency_cm-1": 133, "symmetry": "B1g", "relative_intensity": null, "raman_active": true, "kinetic_energy": "Lu 89%"}, {"frequency_cm-1": 135, "symmetry": "Ag", "relative_intensity": null, "raman_active": true, "kinetic_energy": "Lu 90%"}, {"frequency_cm-1": 143, "symmetry": "Au", "relative_intensity": null, "raman_active": false, "kinetic_energy": "Mn 63%, O 37%"}, {"frequency_cm-1": 143, "symmetry": "B3u (∥ a)", "relative_intensity": 6, "raman_active": false, "kinetic_energy": "Lu 55%, Mn 31%"}, {"frequency_cm-1": 151, "symmetry": "B1u (∥ c)", "relative_intensity": 3, "raman_active": false, "kinetic_energy": "Mn 42%, Lu 35%, O 23%"}, {"frequency_cm-1": 155, "symmetry": "B3u (∥ a)", "relative_intensity": 0, "raman_active": false, "kinetic_energy": "Mn 51%, O 27%, Lu 23%"}, {"frequency_cm-1": 157, "symmetry": "B2u (∥ b)", "relative_intensity": 3, "raman_active": false, "kinetic_energy": "Lu 51%, Mn 31%, O 19%"}, {"frequency_cm-1": 163, "symmetry": "B2u (∥ b)", "relative_intensity": 0, "raman_active": false, "kinetic_energy": "Mn 45%, Lu 31%, O 24%"}, {"frequency_cm-1": 166, "symmetry": "B1g", "relative_intensity": null, "raman_active": true, "kinetic_energy": "Lu 98%"}, {"frequency_cm-1": 186, "symmetry": "B3g", "relative_intensity": null, "raman_active": true, "kinetic_energy": "O 56%, Mn 42%"}, {"frequency_cm-1": 209, "symmetry": "B1g", "relative_intensity": null, "raman_active": true, "kinetic_energy": "O 70%, Mn 27%"}, {"frequency_cm-1": 209, "symmetry": "Ag", "relative_intensity": null, "raman_active": true, "kinetic_energy": "O 73%, Mn 16%"}, {"frequency_cm-1": 215, "symmetry": "B2u (∥ b)", "relative_intensity": 0, "raman_active": false, "kinetic_energy": "Mn 49%, O 44%"}, {"frequency_cm-1": 215, "symmetry": "B2g", "relative_intensity": null, "raman_active": true, "kinetic_energy": "O 50%, Mn 49%"}, {"frequency_cm-1": 216, "symmetry": "B3u (∥ a)", "relative_intensity": 0, "raman_active": false, "kinetic_energy": "O 60%, Mn 39%"}, {"frequency_cm-1": 229, "symmetry": "Ag", "relative_intensity": null, "raman_active": true, "kinetic_energy": "Mn 84%, O 16%"}, {"frequency_cm-1": 240, "symmetry": "Au", "relative_intensity": null, "raman_active": false, "kinetic_energy": "Mn 60%, O 34%"}, {"frequency_cm-1": 242, "symmetry": "B1g", "relative_intensity": null, "raman_active": true, "kinetic_energy": "Mn 63%, O 30%"}, {"frequency_cm-1": 244, "symmetry": "B2g", "relative_intensity": null, "raman_active": true, "kinetic_energy": "Mn 71%, O 26%"}, {"frequency_cm-1": 256, "symmetry": "B3g", "relative_intensity": null, "raman_active": true, "kinetic_energy": "Mn 81%, O 19%"}, {"frequency_cm-1": 260, "symmetry": "B2u (∥ b)", "relative_intensity": 1, "raman_active": false, "kinetic_energy": "Mn 53%, O 47%"}, {"frequency_cm-1": 260, "symmetry": "B3u (∥ a)", "relative_intensity": 7, "raman_active": false, "kinetic_energy": "Mn 64%, O 35%"}, {"frequency_cm-1": 266, "symmetry": "B1u (∥ c)", "relative_intensity": 7, "raman_active": false, "kinetic_energy": "Mn 55%, O 28%, Lu 17%"}, {"frequency_cm-1": 277, "symmetry": "B3g", "relative_intensity": null, "raman_active": true, "kinetic_energy": "O 61%, Mn 37%"}, {"frequency_cm-1": 292, "symmetry": "B2g", "relative_intensity": null, "raman_active": true, "kinetic_energy": "Mn 49%, O 48%"}, {"frequency_cm-1": 295, "symmetry": "Au", "relative_intensity": null, "raman_active": false, "kinetic_energy": "O 93%"}, {"frequency_cm-1": 297, "symmetry": "B1u (∥ c)", "relative_intensity": 0, "raman_active": false, "kinetic_energy": "O 94%"}, {"frequency_cm-1": 316, "symmetry": "B3g", "relative_intensity": null, "raman_active": true, "kinetic_energy": "O 68%, Mn 32%"}, {"frequency_cm-1": 318, "symmetry": "B2g", "relative_intensity": null, "raman_active": true, "kinetic_energy": "O 82%, Mn 18%"}, {"frequency_cm-1": 326, "symmetry": "B2u (∥ b)", "relative_intensity": 3, "raman_active": false, "kinetic_energy": "O 79%, Mn 21%"}, {"frequency_cm-1": 327, "symmetry": "B1g", "relative_intensity": null, "raman_active": true, "kinetic_energy": "Mn 72%, O 26%"}, {"frequency_cm-1": 333, "symmetry": "B3u (∥ a)", "relative_intensity": 0, "raman_active": false, "kinetic_energy": "O 65%, Mn 34%"}, {"frequency_cm-1": 335, "symmetry": "Ag", "relative_intensity": null, "raman_active": true, "kinetic_energy": "Mn 53%, O 46%"}, {"frequency_cm-1": 345, "symmetry": "Ag", "relative_intensity": null, "raman_active": true, "kinetic_energy": "O 71%, Mn 27%"}, {"frequency_cm-1": 351, "symmetry": "B3g", "relative_intensity": null, "raman_active": true, "kinetic_energy": "Mn 51%, O 49%"}, {"frequency_cm-1": 352, "symmetry": "B2g", "relative_intensity": null, "raman_active": true, "kinetic_energy": "Mn 54%, O 45%"}, {"frequency_cm-1": 357, "symmetry": "B3u (∥ a)", "relative_intensity": 17, "raman_active": false, "kinetic_energy": "O 83%, Mn 17%"}, {"frequency_cm-1": 368, "symmetry": "B2u (∥ b)", "relative_intensity": 3, "raman_active": false, "kinetic_energy": "O 55%, Mn 43%"}, {"frequency_cm-1": 380, "symmetry": "B1g", "relative_intensity": null, "raman_active": true, "kinetic_energy": "O 81%, Mn 19%"}, {"frequency_cm-1": 397, "symmetry": "B3u (∥ a)", "relative_intensity": 3, "raman_active": false, "kinetic_energy": "O 74%, Mn 26%"}, {"frequency_cm-1": 422, "symmetry": "B2u (∥ b)", "relative_intensity": 2, "raman_active": false, "kinetic_energy": "O 87%"}, {"frequency_cm-1": 440, "symmetry": "B1g", "relative_intensity": null, "raman_active": true, "kinetic_energy": "O 52%, Mn 47%"}, {"frequency_cm-1": 444, "symmetry": "Ag", "relative_intensity": null, "raman_active": true, "kinetic_energy": "O 54%, Mn 46%"}, {"frequency_cm-1": 453, "symmetry": "Au", "relative_intensity": null, "raman_active": false, "kinetic_energy": "O 76%, Mn 24%", "motion": "stretches Mn–O"}, {"frequency_cm-1": 455, "symmetry": "Ag", "relative_intensity": null, "raman_active": true, "kinetic_energy": "O 73%, Mn 27%"}, {"frequency_cm-1": 461, "symmetry": "B2u (∥ b)", "relative_intensity": 36, "raman_active": false, "kinetic_energy": "O 78%, Mn 21%"}, {"frequency_cm-1": 461, "symmetry": "Au", "relative_intensity": null, "raman_active": false, "kinetic_energy": "O 96%", "motion": "stretches Mn–O"}, {"frequency_cm-1": 463, "symmetry": "B1u (∥ c)", "relative_intensity": 100, "raman_active": false, "kinetic_energy": "O 74%, Mn 26%", "motion": "stretches Mn–O"}, {"frequency_cm-1": 470, "symmetry": "B3g", "relative_intensity": null, "raman_active": true, "kinetic_energy": "O 77%, Mn 23%", "motion": "stretches Mn–O"}, {"frequency_cm-1": 471, "symmetry": "B1u (∥ c)", "relative_intensity": 7, "raman_active": false, "kinetic_energy": "O 94%"}, {"frequency_cm-1": 475, "symmetry": "B3g", "relative_intensity": null, "raman_active": true, "kinetic_energy": "O 93%", "motion": "stretches Mn–O"}, {"frequency_cm-1": 480, "symmetry": "B2g", "relative_intensity": null, "raman_active": true, "kinetic_energy": "O 96%", "motion": "stretches Mn–O"}, {"frequency_cm-1": 482, "symmetry": "B2g", "relative_intensity": null, "raman_active": true, "kinetic_energy": "O 95%", "motion": "stretches Mn–O"}, {"frequency_cm-1": 487, "symmetry": "B1g", "relative_intensity": null, "raman_active": true, "kinetic_energy": "O 80%, Mn 19%"}, {"frequency_cm-1": 489, "symmetry": "B3u (∥ a)", "relative_intensity": 2, "raman_active": false, "kinetic_energy": "O 87%"}, {"frequency_cm-1": 503, "symmetry": "B2g", "relative_intensity": null, "raman_active": true, "kinetic_energy": "O 68%, Mn 32%", "motion": "stretches Mn–O"}, {"frequency_cm-1": 506, "symmetry": "B2u (∥ b)", "relative_intensity": 40, "raman_active": false, "kinetic_energy": "O 81%, Mn 18%", "motion": "stretches Mn–O"}, {"frequency_cm-1": 512, "symmetry": "B3g", "relative_intensity": null, "raman_active": true, "kinetic_energy": "O 92%", "motion": "stretches Mn–O"}, {"frequency_cm-1": 517, "symmetry": "B3u (∥ a)", "relative_intensity": 6, "raman_active": false, "kinetic_energy": "O 81%, Mn 19%", "motion": "stretches Mn–O"}, {"frequency_cm-1": 523, "symmetry": "B3u (∥ a)", "relative_intensity": 0, "raman_active": false, "kinetic_energy": "O 87%", "motion": "stretches Mn–O"}, {"frequency_cm-1": 528, "symmetry": "Ag", "relative_intensity": null, "raman_active": true, "kinetic_energy": "O 98%"}, {"frequency_cm-1": 533, "symmetry": "B2g", "relative_intensity": null, "raman_active": true, "kinetic_energy": "O 94%", "motion": "stretches Mn–O"}, {"frequency_cm-1": 535, "symmetry": "B1u (∥ c)", "relative_intensity": 21, "raman_active": false, "kinetic_energy": "O 73%, Mn 26%", "motion": "stretches Mn–O"}, {"frequency_cm-1": 536, "symmetry": "Au", "relative_intensity": null, "raman_active": false, "kinetic_energy": "O 82%, Mn 18%", "motion": "stretches Mn–O"}, {"frequency_cm-1": 550, "symmetry": "Ag", "relative_intensity": null, "raman_active": true, "kinetic_energy": "O 83%, Mn 17%", "motion": "stretches Mn–O"}, {"frequency_cm-1": 551, "symmetry": "B3g", "relative_intensity": null, "raman_active": true, "kinetic_energy": "O 92%", "motion": "stretches Mn–O"}, {"frequency_cm-1": 565, "symmetry": "B2u (∥ b)", "relative_intensity": 26, "raman_active": false, "kinetic_energy": "O 91%", "motion": "stretches Mn–O"}, {"frequency_cm-1": 569, "symmetry": "Au", "relative_intensity": null, "raman_active": false, "kinetic_energy": "O 82%, Mn 18%", "motion": "stretches Mn–O"}, {"frequency_cm-1": 573, "symmetry": "B1g", "relative_intensity": null, "raman_active": true, "kinetic_energy": "O 93%"}, {"frequency_cm-1": 574, "symmetry": "B1u (∥ c)", "relative_intensity": 1, "raman_active": false, "kinetic_energy": "O 96%", "motion": "stretches Mn–O"}, {"frequency_cm-1": 574, "symmetry": "B1g", "relative_intensity": null, "raman_active": true, "kinetic_energy": "O 81%, Mn 19%", "motion": "stretches Mn–O"}, {"frequency_cm-1": 579, "symmetry": "B2u (∥ b)", "relative_intensity": 2, "raman_active": false, "kinetic_energy": "O 82%, Mn 18%", "motion": "stretches Mn–O"}, {"frequency_cm-1": 596, "symmetry": "B3g", "relative_intensity": null, "raman_active": true, "kinetic_energy": "O 92%", "motion": "stretches Mn–O"}, {"frequency_cm-1": 604, "symmetry": "B2g", "relative_intensity": null, "raman_active": true, "kinetic_energy": "O 93%", "motion": "stretches Mn–O"}, {"frequency_cm-1": 607, "symmetry": "B1g", "relative_intensity": null, "raman_active": true, "kinetic_energy": "O 91%", "motion": "stretches Mn–O"}, {"frequency_cm-1": 622, "symmetry": "B3u (∥ a)", "relative_intensity": 23, "raman_active": false, "kinetic_energy": "O 78%, Mn 22%", "motion": "stretches Mn–O"}, {"frequency_cm-1": 637, "symmetry": "B3u (∥ a)", "relative_intensity": 2, "raman_active": false, "kinetic_energy": "O 94%", "motion": "stretches Mn–O"}, {"frequency_cm-1": 638, "symmetry": "Ag", "relative_intensity": null, "raman_active": true, "kinetic_energy": "O 91%", "motion": "stretches Mn–O"}, {"frequency_cm-1": 641, "symmetry": "B1u (∥ c)", "relative_intensity": 11, "raman_active": false, "kinetic_energy": "O 94%", "motion": "stretches Mn–O"}, {"frequency_cm-1": 651, "symmetry": "Au", "relative_intensity": null, "raman_active": false, "kinetic_energy": "O 98%", "motion": "stretches Mn–O"}, {"frequency_cm-1": 651, "symmetry": "B2u (∥ b)", "relative_intensity": 11, "raman_active": false, "kinetic_energy": "O 86%", "motion": "stretches Mn–O"}, {"frequency_cm-1": 652, "symmetry": "Ag", "relative_intensity": null, "raman_active": true, "kinetic_energy": "O 91%", "motion": "stretches Mn–O"}, {"frequency_cm-1": 690, "symmetry": "B2u (∥ b)", "relative_intensity": 0, "raman_active": false, "kinetic_energy": "O 85%", "motion": "stretches Mn–O"}, {"frequency_cm-1": 695, "symmetry": "B1g", "relative_intensity": null, "raman_active": true, "kinetic_energy": "O 91%", "motion": "stretches Mn–O"}, {"frequency_cm-1": 711, "symmetry": "B3u (∥ a)", "relative_intensity": 3, "raman_active": false, "kinetic_energy": "O 82%, Mn 18%", "motion": "stretches Mn–O"}, {"frequency_cm-1": 716, "symmetry": "B1g", "relative_intensity": null, "raman_active": true, "kinetic_energy": "O 94%", "motion": "stretches Mn–O"}, {"frequency_cm-1": 719, "symmetry": "Ag", "relative_intensity": null, "raman_active": true, "kinetic_energy": "O 94%", "motion": "stretches Mn–O"}]}, "ground_state": {"method": "r²SCAN+U", "program": "dft", "energy_above_hull_meV_per_atom": 0, "magnetic_order": "antiferromagnetic"}, "notes_on_the_results": {"notes": ["The Born charges, as means over directions and each element's atoms, are 3.96 for Lu, 3.59 for Mn and −2.23 for O. A line's dipole needn't follow from the mean Born charges, since their principal values run from 2.22 to 5.62 for Mn and from −3.29 to −0.91 for O."]}, "run_times": {"this_property": ["r²SCAN+U finite-difference Γ-point phonons with their ground state (64 atoms, 24 k-points, spin-polarised): 24 min on 16 vCPUs (AMD EPYC).", "r²SCAN+U single point with Berry-phase polarisation, 57 runs (64 atoms, 40 k-points, spin-polarised): 65 s to 6.5 min each on 16 vCPUs, summing to 3.0 h.", "HSE06 single point (64 atoms, 8 k-points, spin-polarised): 40 min on 16 vCPUs (Intel Xeon).", "HSE06 DFPT permittivity and Born charges with their ground state (64 atoms, 8 k-points, further k-points of its own for the field's response, spin-polarised): 32 min on 32 vCPUs (Intel Xeon).", "Together these used 82 vCPU-hours."]}}